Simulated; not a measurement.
{"formula": "CuTa2S4", "space_group": "P3m1", "property": "one free layer's structure and bands, and the energy to peel it off the crystal", "method": {"name": "r²SCAN+rVV10", "program": "dft", "known_error": "In our tests its exfoliation energies lay within the wide scatter of measurements for three crystals and 35% under the one measurement for a fourth, and of gapless layers only graphene has been compared, whose work function it put 0.3 eV too low."}, "notes": ["The layer is polar, so its work functions are for its lower face and then its upper one, by the heights in its structure.", "The layer's values leave out spin–orbit coupling.", "The shortest contact between the crystal's layers is S–S.", "The layer was relaxed with about 14 Å of vacuum between its images, keeping its symmetry, and wasn't tested for distortions or unstable vibrations. Its cell is converged to about 0.3% by its stress, with any steps made between relaxations in fixed cells.", "The space group and the ground state are the bulk crystal's, as are the sizes of the errors in the later notes, though their warnings about the method hold for the layer too."], "caution": "Some of these results are doubtful; see the notes after them.", "values": {"exfoliation_energy_meV_per_Å2": 24.6, "exfoliation_energy_meV_per_atom": 34, "exfoliation_energy_from_a_better_stacking_meV_per_Å2": 25.9, "layer_band_gap_eV": 0.0, "layer_states_at_fermi_level_per_eV_per_atom": 0.31, "layer_work_function_eV": [5.84, 5.91], "layer_step_in_vacuum_level_eV": 0.07, "layer_magnetic_order": "none", "layer_thickness_between_outermost_nuclei_Å": 9.63, "layer_strain_when_freed_percent": 0.0, "layer_spacing_in_the_crystal_Å": 12.68, "shortest_contact_between_layers_Å": 3.61}, "structure": {"free_layer": {"layer_group_in_its_standard_setting": "p3m1", "cell": {"a": 3.348, "b": 3.348, "gamma": 120.0}, "columns": ["element", "x", "y", "height_Å"], "atoms": [["Cu", 0.3333, 0.6667, 0.431], ["Ta", 0.0, 0.0, -3.306], ["Ta", 0.3333, 0.6667, 3.298], ["S", 0.3333, 0.6667, -4.816], ["S", 0.3333, 0.6667, -1.749], ["S", 0.0, 0.0, 1.696], ["S", 0.0, 0.0, 4.816]], "relaxed_in": "r²SCAN+rVV10"}, "bulk_crystal": {"cell": {"a": 3.348, "c": 12.685}, "sites": [["Cu", "1a", 0, 0, 0], ["Ta", "1a", 0, 0, 0.226], ["Ta", "1b", "1/3", "2/3", 0.7053], ["S", "1a", 0, 0, 0.5863], ["S", "1a", 0, 0, 0.8282], ["S", "1b", "1/3", "2/3", 0.0997], ["S", "1b", "1/3", "2/3", 0.3457]], "relaxed_in": "r²SCAN+rVV10", "starting_structure": "a calculated one, made by putting other elements into a structure from the Materials Project or the Crystallography Open Database and relaxing it with the learned potential PET-OMat"}}, "ground_state": {"method": "r²SCAN+rVV10", "program": "dft", "energy_above_hull_meV_per_atom": 30, "magnetic_order": "none"}, "notes_on_the_results": {"notes": ["By an estimate from runs of rigid layers, the crystal would gain 1.3 meV/Å² by sliding its layers to another stacking."]}, "run_times": {"this_property": ["r²SCAN+rVV10 single point, 7 runs (7 atoms): from 9 s (289 k-points, spin-polarised, cell with vacuum) to 32 s (1,734 k-points) on 16 vCPUs (AMD EPYC), summing to 1.7 min.", "r²SCAN+rVV10 single point, 2 runs (7 atoms, 289 k-points, cell with vacuum): 15 to 16 s each on 4 vCPUs (AMD EPYC).", "r²SCAN+rVV10 relaxation in a fixed cell, 2 runs (7 atoms, 289 k-points, cell with vacuum, 4 steps): 8 s each on 16 vCPUs (AMD EPYC).", "r²SCAN+rVV10 single point with band energies (7 atoms, 289 k-points, bands at 131 k-points, cell with vacuum): 11 s on 16 vCPUs (AMD EPYC).", "Together these used 37 vCPU-minutes."]}}